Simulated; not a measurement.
{"formula": "In2AlCrO6", "space_group": "R3", "property": "dielectric response", "method": {"name": "r²SCAN+U (U = 1 eV on Cr) finite displacements for the vibrations and the Born charges, by forces and Berry phases, and HSE06 perturbation theory for the electronic permittivity, at 0 K, in its magnetic order", "program": "dft", "known_error": "In our tests of this method on magnetic insulators in which HSE06 gave a value, most of them with a U, the electronic permittivity was typically 5% from the measured one (12 crystals, whose mean errors reached 10%), and the static one typically 7% (15, many measured at room temperature, whose mean errors reached 21%)."}, "notes": ["Perturbation theory here doesn't take r²SCAN with spin, so the electronic permittivity is HSE06's, on the same structure.", "The indices and the reflectance, at normal incidence, hold well below the gap and above the vibrations, and the polarisability is by Clausius and Mossotti's relation. A single permittivity is a mean over directions, and the single index and the reflectance follow from the mean electronic permittivity. The principal indices are listed lowest first, and the birefringence is their spread.", "Tensors have x along a and y in the plane of a and b, and a Born tensor is that of the atom at its site's listed position, with a row for each direction of the field. An element's sites are numbered in the structure's order.", "The listed frequencies are harmonic, at Γ and transverse, with each degenerate set given once. Stability away from Γ wasn't calculated.", "The static permittivity is for a cell that keeps its shape, so it leaves out any part from a piezoelectric strain.", "The remaining notes are on the crystal's structure and ground state.", "In our tests on oxides, the gap in r²SCAN with a U missed measured ones by 0.5 eV on average, and was about as often too wide as too narrow.", "r²SCAN+U can choose the wrong magnetic order, or give one to a crystal that really has none."], "caution": "The crystal's structure or ground state is in some doubt; see the notes after the results.", "structure": {"cell": {"a": 5.201, "c": 13.564}, "sites": [["In", "3a", 0, 0, 0], ["In", "3a", 0, 0, 0.5], ["Al", "3a", 0, 0, 0.2175], ["Cr", "3a", 0, 0, 0.7161], ["O", "9b", 0.0572, 0.3388, 0.2875], ["O", "9b", 0.0652, 0.7106, 0.7908]], "relaxed_in": "r²SCAN+U (U = 1 eV on Cr)", "starting_structure": "a calculated one from the Alexandria database"}, "values": {"static_permittivity": 12.5, "electronic_permittivity": 4.17, "ionic_permittivity": 8.33, "refractive_index": 2.04, "principal_refractive_indices": [2.0, 2.062, 2.062], "birefringence": 0.062, "reflectance_below_the_gap": 0.117, "electronic_polarisability_Å3_per_formula_unit": 13.0, "static_permittivity_tensor": [[11.2, 0, 0], [0, 11.2, 0], [0, 0, 15.0]], "electronic_permittivity_tensor": [[4.25, 0, 0], [0, 4.25, 0], [0, 0, 4.0]], "born_charges_e": [{"site": "In1", "mean": 3.35, "tensor": [[3.5, -0.21, 0], [0.21, 3.5, 0], [0, 0, 3.05]]}, {"site": "In2", "mean": 3.41, "tensor": [[3.35, 0.02, 0], [-0.02, 3.35, 0], [0, 0, 3.54]]}, {"site": "Al", "mean": 3.36, "tensor": [[3.33, 0.09, 0], [-0.09, 3.33, 0], [0, 0, 3.42]]}, {"site": "Cr", "mean": 3.1, "tensor": [[3.14, 0.3, 0], [-0.3, 3.14, 0], [0, 0, 3.02]]}, {"site": "O1", "mean": -2.19, "tensor": [[-2.0, -0.23, 0.14], [-0.14, -2.38, -0.42], [0.29, -0.44, -2.19]]}, {"site": "O2", "mean": -2.22, "tensor": [[-2.28, 0.22, -0.21], [0.27, -2.22, 0.5], [-0.18, 0.61, -2.15]]}], "infrared_active_frequencies_cm-1": [150, 187, 201, 253, 299, 342, 361, 391, 416, 442, 451, 493, 505, 542, 552, 590, 630, 682], "permittivity_that_each_adds": [0.0, 0.01, 1.57, 0.95, 0.01, 0.46, 1.33, 0.14, 0.22, 0.05, 1.71, 0.31, 1.28, 0.18, 0.1, 0.0, 0.01, 0.0], "other_optical_frequencies_cm-1": [], "highest_polar_longitudinal_frequency_cm-1": 721}, "ground_state": {"method": "r²SCAN+U", "program": "dft", "energy_above_hull_meV_per_atom": 53, "magnetic_order": "ferromagnetic", "kind_of_order_is_decided_in_this_method": false}, "notes_on_the_results": {"notes": ["Of the 8.33 that the ions add to the mean permittivity, 1.71 comes from the vibration at 451 cm⁻¹ (kinetic energy 80% O and 13% Cr), 1.57 from that at 201 cm⁻¹ (42% In, 32% O and 19% Cr) and 1.33 from that at 361 cm⁻¹ (51% O and 43% Cr). The polar vibrations' mean frequency, weighted by what each adds and taken over inverse squares, is 311 cm⁻¹.", "The lowest optical vibration's kinetic energy is 93% In, and the highest one's 99% O.", "For comparison, the crystal was relaxed again and calculated wholly in PBEsol, with a U of 2.8 eV on Cr. Its volume there is 0.1% smaller. Its gap on the k-mesh is then 1.81 eV. That gives a mean electronic permittivity of 4.94 and a static one of 13.5, with the lowest vibration at 145 cm⁻¹. That relaxation, and any run in PBEsol with phonons or Berry phases, count in this record's times, but not in its values.", "The remaining notes are on the crystal's structure and ground state.", "The magnetic order is undecided, since the lowest states are too close to rank with confidence.", "The gap depends on the order: in r²SCAN+U and on the same k-points, another state, with opposed spins and no net moment, has a gap that is 0.16 eV wider."]}, "run_times": {"this_property": ["r²SCAN+U finite-difference Γ-point phonons with their ground state (10 atoms, 5×5×5 k-mesh, spin-polarised): 2.1 min on 16 vCPUs (Intel Xeon).", "r²SCAN+U single point with Berry-phase polarisation (10 atoms, 6×6×6 k-mesh, spin-polarised): 29 s on 4 vCPUs (Intel Xeon).", "r²SCAN+U single point with Berry-phase polarisation, 20 runs (10 atoms, 6×6×6 k-mesh, spin-polarised): 16 to 39 s each on 16 vCPUs (Intel Xeon), summing to 7.3 min.", "HSE06 single point (10 atoms, 50 k-points, spin-polarised): 23 s on 16 vCPUs (Intel Xeon).", "HSE06 DFPT permittivity and Born charges with their ground state (10 atoms, 50 k-points, further k-points of its own for the field's response, spin-polarised): 3.1 min on 16 vCPUs (Intel Xeon).", "PBEsol+U single point, 2 runs (10 atoms, spin-polarised): 12 s (98 k-points) and 32 s (7×7×7 k-mesh) on 4 vCPUs (Intel Xeon).", "PBEsol+U relaxation (10 atoms, 98 k-points, spin-polarised, 5 steps): 19 s on 4 vCPUs (Intel Xeon).", "PBEsol+U single point with band energies, 3 runs (10 atoms, 7×7×7 k-mesh, spin-polarised): from 20 s (bands at 7 k-points) to 42 s (bands at 91 k-points) on 4 vCPUs (Intel Xeon), summing to 87 s.", "PBEsol+U DFPT Γ-point phonons, permittivity and Born charges with their ground state (10 atoms, 5×5×5 k-mesh, further k-points of its own for the field's response, spin-polarised): 56 s on 16 vCPUs (Intel Xeon).", "Together these used 3.9 vCPU-hours."]}}